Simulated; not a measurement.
{"formula": "SrB2S4", "space_group": "P2_1/c", "property": "phonon spectrum", "method": {"name": "harmonic phonons by finite displacements in r²SCAN", "program": "The DFT code for the forces and phonopy 4.13 for the interpolation, with our own scripts for the force constants and sums", "known_error": "In our tests of r²SCAN on insulators without moments, the highest optical frequency at Γ, without any longitudinal shift, was typically 1.3% from the measured one (91 crystals) and the entropy at 298 K 1.2% (62), with nine in ten within about 6 and 4%, but one soft polar mode was 30% too low."}, "notes": ["The force constants are from frozen waves at 8 distinct wavevectors, on a superlattice that is at least 12 Å across.", "The LO–TO splitting is from Born charges and ε∞ found by perturbation theory with r²SCAN.", "The optical frequencies at Γ are without the shift of the longitudinal modes.", "The sums over the modes are given whether or not the crystal survives to each temperature, and leave out anharmonicity and thermal expansion.", "An instability between the calculated wavevectors could be missed, as could a weak one to a uniform strain.", "The Debye temperature is that of a Debye spectrum with the same mean frequency, and can lie far from the usual one, which rests on the sound waves.", "The dispersion's lines are in the reciprocal axes of the conventional cell, and run from Γ up to the wave that doubles the primitive cell. A point with * is interpolated, which is least sure for the lowest branches, and can make a real mode imaginary. At ζ = 0 the longitudinal modes have their shift for that direction.", "Wavevectors q are in the reciprocal axes of the conventional cell.", "The remaining notes are on the crystal's structure and ground state.", "The gap in r²SCAN is typically 20 to 30% too narrow, by our tests."], "values": {"has_imaginary_modes": false, "highest_frequency_cm-1": 790, "optical_frequencies_at_gamma_cm-1": [48, 56, 62, 72, 77, 85, 88, 91, 98, 103, 110, 115, 122, 125, 129, 134, 140, 145, 149, 162, 166, 175, 191, 195, 198, 199, 211, 226, 232, 239, 240, 242, 243, 254, 255, 258, 266, 280, 289, 291, 298, 302, 312, 313, 318, 321, 339, 356, 383, 394, 397, 410, 410, 429, 431, 431, 433, 514, 516, 585, 602, 610, 611, 617, 627, 634, 639, 650, 658, 660, 666, 676, 677, 698, 708, 745, 746, 757, 759, 775, 777], "highest_longitudinal_frequency_at_gamma_cm-1": 790, "frequencies_at_zone_boundary_cm-1": {"q = (0, 1/2, 0)": [28, 28, 40, 40, 66, 66, 72, 72, 81, 81, 98, 98, 101, 101, 120, 120, 126, 126, 138, 138, 152, 152, 160, 160, 186, 186, 202, 202, 212, 212, 225, 225, 231, 231, 238, 238, 253, 253, 270, 270, 284, 284, 302, 302, 307, 307, 317, 317, 319, 319, 374, 374, 395, 395, 411, 411, 430, 430, 432, 432, 515, 515, 603, 603, 613, 613, 627, 627, 641, 641, 654, 654, 667, 667, 677, 677, 703, 703, 746, 746, 763, 763, 776, 776], "q = (1/2, 0, 0)": [50, 53, 57, 59, 67, 70, 72, 82, 83, 83, 87, 88, 99, 101, 109, 122, 127, 138, 140, 142, 144, 164, 166, 167, 177, 191, 196, 198, 200, 215, 234, 234, 237, 239, 242, 245, 255, 256, 259, 267, 281, 292, 292, 297, 303, 310, 317, 321, 323, 339, 356, 380, 391, 395, 407, 408, 427, 428, 429, 429, 514, 517, 583, 596, 610, 612, 618, 627, 638, 641, 649, 655, 658, 661, 681, 686, 694, 706, 735, 741, 749, 758, 785, 787], "q = (0, 0, 1/2)": [50, 50, 68, 68, 75, 75, 80, 80, 89, 89, 101, 101, 109, 109, 114, 114, 126, 126, 153, 153, 160, 160, 178, 178, 187, 187, 193, 193, 207, 207, 220, 220, 228, 228, 245, 245, 265, 265, 275, 275, 281, 281, 292, 292, 315, 315, 330, 330, 341, 341, 367, 367, 398, 398, 400, 400, 418, 418, 420, 420, 515, 515, 595, 595, 615, 615, 627, 627, 633, 633, 661, 661, 671, 671, 683, 683, 704, 704, 708, 708, 757, 757, 763, 763], "q = (1/2, 1/2, 0)": [51, 51, 60, 60, 64, 64, 80, 80, 84, 84, 92, 92, 103, 103, 111, 111, 128, 128, 141, 141, 151, 151, 166, 166, 189, 189, 202, 202, 212, 212, 226, 226, 233, 233, 239, 239, 258, 258, 271, 271, 283, 283, 302, 302, 308, 308, 317, 317, 322, 322, 372, 372, 393, 393, 407, 407, 428, 428, 429, 429, 516, 516, 592, 592, 610, 610, 622, 622, 640, 640, 652, 652, 659, 659, 683, 683, 701, 701, 738, 738, 752, 752, 787, 787], "q = (0, 1/2, 1/2)": [56, 56, 57, 57, 72, 72, 80, 80, 93, 93, 102, 102, 107, 107, 122, 122, 127, 127, 146, 146, 166, 166, 171, 171, 191, 191, 195, 195, 206, 206, 221, 221, 224, 224, 255, 255, 258, 258, 275, 275, 278, 278, 293, 293, 322, 322, 325, 325, 343, 343, 364, 364, 398, 398, 399, 399, 418, 418, 420, 420, 515, 515, 594, 594, 617, 617, 627, 627, 633, 633, 661, 661, 671, 671, 683, 683, 706, 706, 706, 706, 757, 757, 763, 763], "q = (1/2, 0, 1/2)": [62, 62, 71, 71, 73, 73, 78, 78, 100, 100, 104, 104, 110, 110, 120, 120, 134, 134, 145, 145, 160, 160, 179, 179, 184, 184, 196, 196, 206, 206, 220, 220, 228, 228, 245, 245, 265, 265, 275, 275, 280, 280, 293, 293, 315, 315, 330, 330, 341, 341, 366, 366, 393, 393, 396, 396, 418, 418, 421, 421, 516, 516, 591, 591, 618, 618, 630, 630, 632, 632, 649, 649, 665, 665, 693, 693, 705, 705, 712, 712, 757, 757, 765, 765], "q = (1/2, 1/2, 1/2)": [64, 64, 66, 66, 75, 75, 79, 79, 96, 96, 105, 105, 105, 105, 127, 127, 135, 135, 151, 151, 154, 154, 178, 178, 187, 187, 193, 193, 206, 206, 222, 222, 225, 225, 252, 252, 259, 259, 276, 276, 278, 278, 292, 292, 322, 322, 325, 325, 342, 342, 363, 363, 393, 393, 396, 396, 418, 418, 421, 421, 516, 516, 590, 590, 620, 620, 630, 630, 632, 632, 648, 648, 665, 665, 693, 693, 708, 708, 708, 708, 757, 757, 766, 766]}, "dispersion_cm-1": {"(ζ, 0, 0)": {"ζ = 0": [0, 0, 0, 48, 56, 62, 72, 77, 85, 90, 91, 100, 103, 110, 115, 125, 125, 129, 134, 140, 149, 162, 166, 174, 176, 191, 195, 198, 200, 211, 229, 232, 239, 240, 243, 243, 254, 255, 258, 266, 280, 289, 291, 298, 302, 312, 313, 318, 321, 339, 356, 383, 394, 397, 410, 410, 429, 431, 431, 433, 514, 516, 585, 604, 610, 611, 618, 627, 634, 643, 650, 660, 660, 666, 676, 677, 698, 708, 746, 746, 757, 759, 775, 788], "ζ = 1/4*": [31, 37, 49, 54, 64, 66, 72, 78, 84, 90, 92, 93, 99, 101, 114, 119, 127, 132, 136, 142, 155, 157, 165, 173, 176, 191, 197, 198, 199, 213, 230, 234, 238, 241, 242, 244, 255, 256, 257, 266, 281, 290, 291, 297, 302, 312, 314, 319, 322, 339, 356, 381, 392, 396, 408, 409, 428, 430, 430, 431, 514, 517, 584, 601, 610, 615, 615, 627, 635, 640, 650, 657, 660, 662, 678, 682, 696, 707, 738, 745, 753, 758, 781, 788], "ζ = 1/2": [50, 53, 57, 59, 67, 70, 72, 82, 83, 83, 87, 88, 99, 101, 109, 122, 127, 138, 140, 142, 144, 164, 166, 167, 177, 191, 196, 198, 200, 215, 234, 234, 237, 239, 242, 245, 255, 256, 259, 267, 281, 292, 292, 297, 303, 310, 317, 321, 323, 339, 356, 380, 391, 395, 407, 408, 427, 428, 429, 429, 514, 517, 583, 596, 610, 612, 618, 627, 638, 641, 649, 655, 658, 661, 681, 686, 694, 706, 735, 741, 749, 758, 785, 787]}, "(0, ζ, 0)": {"ζ = 0": [0, 0, 0, 48, 61, 62, 72, 77, 85, 88, 91, 98, 103, 111, 122, 125, 129, 130, 140, 141, 145, 149, 162, 166, 175, 191, 195, 198, 199, 211, 226, 232, 239, 240, 242, 243, 254, 255, 258, 266, 280, 290, 291, 298, 302, 312, 313, 318, 321, 339, 357, 383, 394, 397, 410, 412, 429, 431, 431, 433, 514, 516, 602, 604, 610, 617, 627, 627, 639, 642, 650, 658, 666, 669, 676, 677, 699, 708, 745, 746, 759, 767, 775, 777], "ζ = 1/4*": [14, 21, 35, 41, 55, 68, 71, 79, 84, 85, 93, 97, 103, 108, 118, 123, 128, 134, 139, 140, 142, 153, 161, 162, 187, 189, 190, 202, 203, 212, 227, 231, 234, 237, 238, 240, 251, 254, 267, 270, 276, 293, 295, 297, 303, 311, 313, 318, 321, 330, 364, 380, 394, 396, 410, 412, 429, 430, 432, 433, 514, 516, 602, 604, 611, 616, 627, 627, 640, 641, 651, 656, 666, 668, 676, 677, 700, 706, 746, 746, 760, 766, 775, 776], "ζ = 1/2": [28, 28, 40, 40, 66, 66, 72, 72, 81, 81, 98, 98, 101, 101, 120, 120, 126, 126, 138, 138, 152, 152, 160, 160, 186, 186, 202, 202, 212, 212, 225, 225, 231, 231, 238, 238, 253, 253, 270, 270, 284, 284, 302, 302, 307, 307, 317, 317, 319, 319, 374, 374, 395, 395, 411, 411, 430, 430, 432, 432, 515, 515, 603, 603, 613, 613, 627, 627, 641, 641, 654, 654, 667, 667, 677, 677, 703, 703, 746, 746, 763, 763, 776, 776]}, "(0, 0, ζ)": {"ζ = 0": [0, 0, 0, 48, 56, 62, 72, 77, 85, 89, 91, 103, 110, 115, 117, 125, 126, 129, 134, 140, 148, 149, 162, 166, 175, 191, 195, 198, 200, 211, 227, 232, 239, 240, 243, 243, 254, 255, 258, 267, 280, 289, 291, 298, 302, 312, 313, 318, 321, 339, 356, 383, 394, 397, 410, 410, 429, 431, 431, 433, 514, 516, 585, 610, 611, 617, 627, 630, 634, 640, 650, 660, 666, 668, 676, 677, 698, 708, 746, 752, 757, 759, 775, 777], "ζ = 1/4*": [36, 44, 50, 57, 66, 70, 73, 82, 88, 90, 95, 103, 107, 111, 118, 121, 127, 135, 138, 149, 154, 158, 164, 176, 183, 184, 188, 190, 205, 211, 221, 232, 232, 243, 247, 247, 258, 260, 261, 276, 279, 284, 288, 296, 301, 302, 319, 322, 336, 348, 358, 381, 396, 398, 404, 406, 424, 425, 425, 427, 514, 516, 587, 607, 611, 617, 627, 627, 632, 633, 660, 662, 667, 668, 676, 680, 697, 704, 734, 740, 755, 762, 763, 769], "ζ = 1/2": [50, 50, 68, 68, 75, 75, 80, 80, 89, 89, 101, 101, 109, 109, 114, 114, 126, 126, 153, 153, 160, 160, 178, 178, 187, 187, 193, 193, 207, 207, 220, 220, 228, 228, 245, 245, 265, 265, 275, 275, 281, 281, 292, 292, 315, 315, 330, 330, 341, 341, 367, 367, 398, 398, 400, 400, 418, 418, 420, 420, 515, 515, 595, 595, 615, 615, 627, 627, 633, 633, 661, 661, 671, 671, 683, 683, 704, 704, 708, 708, 757, 757, 763, 763]}}, "density_of_states": {"bin_width_cm-1": 40, "percent_of_modes": [0, 8, 9, 8, 8, 7, 8, 7, 4, 5, 6, 0, 2, 0, 2, 7, 5, 5, 4, 3]}, "mean_frequency_cm-1": 348, "mean_frequency_by_element_cm-1": {"Sr": 98, "B": 599, "S": 284}, "debye_temperature_of_the_mean_frequency_K": 667, "widest_gap_cm-1": 81, "branch_groups": [{"branches": 52, "range_cm-1": [0, 383], "kinetic_energy_percent": {"S": 71, "Sr": 23}}, {"branches": 8, "range_cm-1": [391, 433], "kinetic_energy_percent": {"S": 97}}, {"branches": 2, "range_cm-1": [514, 517], "kinetic_energy_percent": {"B": 88, "S": 12}}, {"branches": 22, "range_cm-1": [583, 790], "kinetic_energy_percent": {"B": 85, "S": 15}}], "zero_point_energy_meV_per_atom": 64.6, "vibrational_free_energy_meV_per_atom": {"50 K": 64, "100 K": 62, "200 K": 51, "298 K": 32, "600 K": -62, "1000 K": -242}, "vibrational_entropy_J_per_K_mol_atoms": {"50 K": 2.1, "100 K": 6.5, "200 K": 14.9, "298 K": 21.9, "600 K": 36.9, "1000 K": 49.0}, "isochoric_heat_capacity_J_per_K_mol_atoms": {"50 K": 4.0, "100 K": 9.0, "200 K": 15.6, "298 K": 19.2, "600 K": 23.1, "1000 K": 24.2}, "isochoric_specific_heat_at_298_K_J_per_g_K": 0.565, "mean_on_site_force_constant_N_per_m": {"Sr": 60, "B": 248, "S": 193}, "rms_displacement_along_one_axis_at_298_K_Å": {"Sr": 0.118, "B": 0.091, "S": 0.095}, "rms_displacement_along_one_axis_at_0_K_Å": {"Sr": 0.048, "B": 0.058, "S": 0.051}, "rms_displacement_by_axis_at_298_K_Å": {"Sr": {"a": 0.108, "b": 0.117, "c": 0.126}, "B": {"a": 0.094, "b": 0.086, "c": 0.088}, "S": {"a": 0.096, "b": 0.093, "c": 0.093}}}, "structure": {"cell": {"a": 6.512, "b": 14.204, "c": 6.12, "beta": 109.98}, "sites": [["Sr", "4e", 0.1889, 0.1032, 0.3043], ["B", "4e", 0.2709, 0.7278, 0.8202], ["B", "4e", 0.4657, 0.5839, 0.5689], ["S", "4e", 0.0857, 0.7389, 0.0062], ["S", "4e", 0.2673, 0.0075, 0.8563], ["S", "4e", 0.3708, 0.5998, 0.8301], ["S", "4e", 0.4724, 0.1957, 0.0609]], "relaxed_in": "r²SCAN", "starting_structure": "a measured one from the Crystallography Open Database"}, "ground_state": {"method": "r²SCAN", "program": "dft", "energy_above_hull_meV_per_atom": 0, "magnetic_order": "none"}, "notes_on_the_results": {"notes": ["The zone's boundary is listed only where a wave doubles the cell. The softest mode there has 53% of its kinetic energy on S and 39% on Sr."]}, "run_times": {"this_property": ["r²SCAN single point, 192 runs: from 14 s (28 atoms, 48 k-points) to 54 s (56 atoms, 24 k-points) on 16 vCPUs, summing to 1.7 h.", "r²SCAN DFPT permittivity and Born charges with their ground state (28 atoms, 20 k-points, 80-point k-mesh for the density and further k-points of its own for the field's response): 1.7 min on 16 vCPUs (AMD EPYC).", "phonopy, phonon spectrum and thermal properties from given force constants (28 atoms): 19 s on 4 vCPUs (Intel Xeon).", "phonopy, phonon density of states from given force constants (28 atoms): 5 s on 4 vCPUs (Intel Xeon).", "phonopy, phonon dispersion from given force constants (28 atoms): 2 s on 4 vCPUs (Intel Xeon).", "Together these used 27 vCPU-hours."]}}